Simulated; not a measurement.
{"formula": "WMo2NiB3", "space_group": "Cmcm", "property": "relaxed structure and formation energy", "method": {"name": "r²SCAN", "program": "dft", "known_error": "On alloys and other crystals with few anions or none in our tests, it missed measured formation enthalpies by 0.05 eV per atom and volumes by 1.5% on average. Its competing phases and elements may have used one too. Put on one zero, their energies agreed within 0.13 meV per atom in nine of ten, but about one magnetic run in fifty ended in another state."}, "notes": ["A learned potential took the relaxation's first steps, and DFT finished it. No distortion of lower symmetry was looked for, except any that an order of spins or orbitals brings, so the crystal may be unstable against one.", "The values with spin–orbit coupling rest on a further run, with no atom moved. All the others leave it out.", "The hull is built from a list of measured and predicted phases of these elements, in the same method. Most of those were relaxed by a learned potential and then loosely by DFT, which in a few left the potential's cell as it was.", "In our tests the cohesive energies of 22 transition metals missed by 0.4 eV per atom on average, and a compound carries its elements' errors in proportion.", "The states at the Fermi level are averaged over about 0.1 eV.", "A label such as B1 counts that element's sites, in the structure's order.", "Our list of phases has no other structure of this formula, so none was compared."], "values": {"formation_energy_eV_per_atom": -0.493, "energy_above_hull_meV_per_atom": 1, "cohesive_energy_eV_per_atom": 6.56, "band_gap_eV": 0.0, "states_at_fermi_level_per_eV_per_atom": 0.33, "unenhanced_sommerfeld_coefficient_mJ_per_K2_per_mol_of_atoms": 0.77, "density_g_per_cm3": 10.8, "volume_Å3_per_atom": 10.25, "magnetic_order": "none", "formation_energy_with_spin_orbit_eV_per_atom": -0.485, "band_gap_with_spin_orbit_eV": 0.0, "states_at_fermi_level_with_spin_orbit_per_eV_per_atom": 0.33, "dimensions_of_bonding": 3, "is_polar": false, "nearest_neighbours_Å": {"B–B": 1.86, "Ni–B": 2.08, "Mo–B": 2.3, "W–B": 2.35}, "neighbours": {"W": "7 B (6 at 2.35 and 1 at 2.47 Å), 2 Ni at 2.68 Å, 6 Mo (4 at 2.84 and 2 at 2.85 Å) and 2 W at 3.18 Å", "Mo": "6 B (2 at 2.30, 2 at 2.31 and 2 at 2.52 Å), 3 Ni (2 at 2.66 and 1 at 2.69 Å), 3 W (2 at 2.84 and 1 at 2.85 Å) and 5 Mo (2 at 2.90, 1 at 3.03 and 2 at 3.18 Å)", "Ni": "4 B at 2.08 Å, 6 Mo (4 at 2.66 and 2 at 2.69 Å) and 2 W at 2.68 Å", "B1": "2 B at 1.86 Å (115° apart), 4 Mo at 2.30 Å and 3 W (2 at 2.35 and 1 at 2.47 Å)", "B2": "1 B at 1.86 Å, 2 Ni at 2.08 Å, 4 Mo (2 at 2.31 and 2 at 2.52 Å) and 2 W at 2.35 Å"}, "shortest_distances_of_other_pairs_Å": {"Ni–Ni": 3.18}, "lowest_mixture_of_other_formulas": [{"formula": "Mo3NiB3", "space_group": "Cmcm", "share_of_atoms": 0.5, "formation_energy_eV_per_atom": -0.512, "structure_is_from": "the Materials Project"}, {"formula": "W2NiB2", "space_group": "Immm", "share_of_atoms": 0.357, "formation_energy_eV_per_atom": -0.455, "structure_is_from": "the Materials Project"}, {"formula": "MoB", "space_group": "I4_1/amd", "share_of_atoms": 0.143, "formation_energy_eV_per_atom": -0.525, "structure_is_from": "the Materials Project"}], "energy_above_that_mixture_meV_per_atom": 1}, "structure": {"cell": {"a": 3.18, "b": 8.411, "c": 10.734}, "sites": [["W", "4c", 0, 0.0011, 0.25], ["Mo", "8f", 0, 0.2875, 0.1089], ["Ni", "4a", 0, 0, 0], ["B", "4c", 0, 0.7072, 0.25], ["B", "8f", 0, 0.4124, 0.6041]], "relaxed_in": "r²SCAN", "before_relaxation": {"source": "a calculated one, made by putting other elements into a structure from the Materials Project or the Crystallography Open Database and relaxing it with the learned potential PET-OMat", "space_group": "Cmcm", "cell": {"a": 3.181, "b": 8.461, "c": 10.794}, "sites": [["W", "4c", 0, 0.002, 0.25], ["Mo", "8f", 0, 0.2877, 0.1092], ["Ni", "4a", 0, 0, 0], ["B", "4c", 0, 0.7082, 0.25], ["B", "8f", 0, 0.4113, 0.6044]]}}, "notes_on_the_results": {"notes": ["The formation energy is relative to bcc W, bcc Mo, ferromagnetic fcc Ni and α-rhombohedral B.", "No lower state came from starting with parallel or opposed spins."]}, "run_times": {"relaxation_and_ground_state": ["The learned potential PET-OMat, first guess at the structure, which DFT may not use (14 atoms): 11 s on 4 vCPUs (AMD EPYC).", "r²SCAN single point, 8 runs: from 7 s (14 atoms, 288 k-points, light settings) to 76 s (14 atoms, 288 k-points, spin-polarised, light settings) on 4 vCPUs, summing to 3.8 min.", "r²SCAN single point, 2 runs (28 atoms, 144 k-points, spin-polarised, light settings): 10 to 26 s each on 16 vCPUs.", "r²SCAN single point (28 atoms, 144 k-points, spin-polarised, light settings): 3 s on one H100 GPU.", "r²SCAN relaxation (14 atoms, 288 k-points, 7 steps): 27 s on 4 vCPUs (Intel Xeon 6975P-C).", "r²SCAN single point with band energies (14 atoms, 324 k-points, bands at 269 k-points): 25 s on 4 vCPUs (AMD EPYC 9R45).", "r²SCAN single point with density of states (14 atoms, 180 k-points, 1,440-point k-mesh for the density of states): 7 s on 16 vCPUs (AMD EPYC).", "r²SCAN+SOC single point with density of states (14 atoms, 180 k-points, 1,440-point k-mesh for the density of states): 34 s on 16 vCPUs (AMD EPYC).", "Together these used 40 vCPU-minutes and 3 s of an H100."]}}